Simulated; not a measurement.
{"formula": "CdIn2Te4", "space_group": "I-4", "property": "dielectric response", "method": {"name": "r²SCAN perturbation theory for the field, and r²SCAN+rVV10 finite displacements for the vibrations, at 0 K", "program": "dft", "known_error": "In our tests against measurements, in r²SCAN, electronic permittivities of main-group and closed-shell compounds were typically 4% too high (65 crystals), and static ones under 20 were 4% off (85, mostly measured at room temperature)."}, "notes": ["In our tests on crystals that have gaps under 1.5 eV and no Pb or Bi, the electronic permittivity was up to 40% off.", "The indices and the reflectance, at normal incidence, hold well below the gap and above the vibrations, and the polarisability is by Clausius and Mossotti's relation. A single permittivity is a mean over directions, and the single index and the reflectance follow from the mean electronic permittivity. The principal indices are listed lowest first, and the birefringence is their spread.", "Tensors have x along a and y in the plane of a and b, and a Born tensor is that of the atom at its site's listed position, with a row for each direction of the field. An element's sites are numbered in the structure's order.", "The listed frequencies are harmonic, at Γ and transverse, with each degenerate set given once. Stability away from Γ wasn't calculated.", "The static permittivity is for a cell that keeps its shape, so it leaves out any part from a piezoelectric strain.", "The values leave out spin–orbit coupling.", "The remaining notes are on the crystal's structure and ground state.", "The gap in r²SCAN+rVV10 is typically 20 to 30% too narrow, by our tests.", "With spin–orbit coupling a gap in r²SCAN+rVV10 is usually too narrow, so it needn't be nearer the real one than the gap without."], "caution": "Some of these results are doubtful; see the notes after them.", "values": {"static_permittivity": 11.5, "electronic_permittivity": 8.45, "ionic_permittivity": 3.01, "refractive_index": 2.91, "principal_refractive_indices": [2.905, 2.905, 2.913], "birefringence": 0.008, "reflectance_below_the_gap": 0.238, "electronic_polarisability_Å3_per_formula_unit": 42.0, "static_permittivity_tensor": [[11.3, 0, 0], [0, 11.3, 0], [0, 0, 11.8]], "electronic_permittivity_tensor": [[8.44, 0, 0], [0, 8.44, 0], [0, 0, 8.48]], "born_charges_e": [{"site": "Cd", "mean": 2.24, "tensor": [[2.29, -0.38, 0], [0.38, 2.29, 0], [0, 0, 2.13]]}, {"site": "In1", "mean": 2.73, "tensor": [[2.69, 0.61, 0], [-0.61, 2.69, 0], [0, 0, 2.82]]}, {"site": "In2", "mean": 2.74, "tensor": [[2.64, -0.21, 0], [0.21, 2.64, 0], [0, 0, 2.95]]}, {"site": "Te", "mean": -1.93, "tensor": [[-2.06, -0.43, -0.46], [-0.42, -1.75, 0.44], [-0.43, 0.46, -1.97]]}], "infrared_active_frequencies_cm-1": [46, 54, 60, 75, 134, 147, 151, 161, 168, 177], "permittivity_that_each_adds": [0.19, 0.02, 0.02, 0.22, 0.63, 0.68, 0.04, 0.81, 0.25, 0.14], "other_optical_frequencies_cm-1": [98, 124, 133], "highest_polar_longitudinal_frequency_cm-1": 185}, "measured": ["Measured on CdIn2Te4 (I-42m): highest zone-centre phonon 169 cm⁻¹ (infrared reflectivity)."], "structure": {"cell": {"a": 6.292, "c": 12.475}, "sites": [["Cd", "2a", 0, 0, 0], ["In", "2b", 0, 0, 0.5], ["In", "2c", 0, 0.5, 0.25], ["Te", "8g", 0.2236, 0.2721, 0.6376]], "relaxed_in": "r²SCAN+rVV10", "starting_structure": "a measured one from the Crystallography Open Database"}, "ground_state": {"method": "r²SCAN+rVV10", "program": "dft", "energy_above_hull_meV_per_atom": 0, "magnetic_order": "none"}, "notes_on_the_results": {"notes": ["The least direct gap is only 1.34 eV in r²SCAN+rVV10, whose gaps are usually too narrow, so the electronic permittivity and the figures that grow with it may be too large. In our tests r²SCAN's ε∞ was 7% above measurement in GaAs, but 29% in Cu₂O, whose band edge has d states.", "Of the 3.01 that the ions add to the mean permittivity, 0.81 comes from the vibration at 161 cm⁻¹ (kinetic energy 54% In and 46% Te), 0.68 from that at 147 cm⁻¹ (59% Te and 31% In) and 0.63 from that at 134 cm⁻¹ (51% Cd and 47% Te). The lowest vibration that adds 0.1 or more is at 46 cm⁻¹ (54% Te, 24% Cd and 22% In), and adds 0.19. The polar vibrations' mean frequency, weighted by what each adds and taken over inverse squares, is 108 cm⁻¹.", "The lowest optical vibration's kinetic energy is 54% Te, 24% Cd and 22% In, and the highest one's 55% In and 45% Te."]}, "run_times": {"this_property": ["r²SCAN+rVV10 finite-difference Γ-point phonons with their ground state (7 atoms, 5×5×5 k-mesh): 2.1 min on 4 vCPUs (AMD EPYC 9R45).", "r²SCAN DFPT permittivity and Born charges with their ground state (7 atoms, 5×5×5 k-mesh, 9×9×9 k-mesh for the density and further k-points of its own for the field's response): 2.1 min on 16 vCPUs (Intel Xeon).", "Together these used 42 vCPU-minutes."]}}